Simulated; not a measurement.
{"material": "amorphous Dy₀.₇La₀.₃O₁.₅ on 4H-SiC", "family": "amorphous insulators on GaN and silicon carbide", "design": {"channel": "4H-SiC", "host": "Dy", "guest": "La", "share": 0.3, "nitrogen": 0}, "what": "one periodic stack of partly crystallised Dy₀.₇La₀.₃O₁.₅ and 4H-SiC(0001), with two interfaces", "formula": "Dy25La11C120H24O66Si120", "method": "Quenched from the melt with the learned potential PET-MAD, and partly relaxed in r²SCAN (our DFT code) with the channel's inner planes held. The barriers use this stack's line-up, HSE06 edges for the channel, and dielectric-dependent PBE0 edges for the vibrating glass. The channel is two mirrored halves, whose backs are capped with hydrogen and face each other across a gap.", "check_against_measurements": {"summary": "Barriers for holes were compared with 18 photoemission values from three groups, mostly of simple oxides on GaN. A change of insulator within one group's values was 0.63 eV off, against 1.03 eV for predicting no change, but among the metal oxides alone it was hardly better than predicting no change. Barriers for electrons failed the same check (1.6 eV off, no better than no change), and oxynitrides, the interface's own dipole and the other properties are unchecked.", "properties": {"barrier for holes": {"bar": "missed, with an error in a change of 0.63 eV, where 0.5 was allowed and predicting no change gives 1.03", "least_change_taken_as_resolved": "0.65 eV"}}, "failed": {"barrier for electrons": "an error in a change of 1.63 eV, against a bar of 0.50 and 1.60 for predicting no change"}}, "known_limit": "Against 12 measured cases on GaN and SiC, ten of this method's conduction edges were within about 0.8 eV, as often high as low. MgO's was about 3 eV too low, and that of an oxide of Al and Ti 1.5 eV too high. So a change in the barrier for electrons between insulators was no better than predicting none. Where our DFT code holds a lanthanide's 4f shell in the core, it uses pslibrary's PAW files with an added f projector. That projector was set by agreement with VASP, so a repeat in VASP isn't wholly independent.", "caveats": ["The learned potential treated Dy as Y. DFT has Dy with its 4f shell in the core, so the edges leave out any 4f levels.", "By our own rule, a cell is partly crystallised if its cations' strongest Bragg peak is over half a perfect crystal's. Glassy ones have 0.15 to 0.4 of it, and some lie between.", "The hybrid's gaps of these glasses can miss those of real films by about 2 eV either way. Silica's is 9.9 eV against a measured 8.9 (Afanas'ev and Stesmans, 2000), and MgO's barriers on GaN are 2.3 eV for holes and 0.1 for electrons, against a measured 1.2 and 2.8 (Supardan and colleagues, 2019)."], "caution": "Some of these results are doubtful; see the notes after them.", "quench_ps": 13.8, "partly_crystallised": true, "strongest_bragg_peak_of_the_cations": 0.533, "barriers_ev": {"electrons": -0.64, "holes": 2.971}, "r2scan_gap_at_one_k_point_ev": 1.574, "largest_force_left_ev_angstrom": 0.06, "structure_from_learned_potential": {"lattice_angstrom": [[9.228, 5.328, 0.0], [-9.228, 5.328, 0.0], [0.0, 0.0, 45.788]], "sites_fractional": [["Si", 0.0004, 0.5001, 0.5992], ["Si", 0.1709, 0.8368, 0.5998], ["Si", 0.0017, 0.0026, 0.6003], ["Si", 0.1662, 0.3321, 0.599], ["Si", 0.3346, 0.6648, 0.5992], ["Si", 0.3342, 0.1691, 0.5991], ["Si", 0.5042, 0.5012, 0.598], ["Si", 0.6705, 0.8323, 0.5975], ["Si", 0.5012, 0.9956, 0.5981], ["Si", 0.661, 0.3255, 0.5978], ["Si", 0.8345, 0.6672, 0.5979], ["Si", 0.8308, 0.1665, 0.5989], ["C", 0.1678, 0.6673, 0.5858], ["C", 0.3358, 0.0017, 0.5853], ["C", 0.1666, 0.1663, 0.5852], ["C", 0.3338, 0.4989, 0.5853], ["C", 0.5007, 0.8295, 0.5846], ["C", 0.4998, 0.3328, 0.5844], ["C", 0.6695, 0.6667, 0.5838], ["C", 0.8358, 0.0018, 0.5852], ["C", 0.6653, 0.1633, 0.584], ["C", 0.8317, 0.497, 0.5856], ["C", 0.0025, 0.8354, 0.5858], ["C", 0.9998, 0.3336, 0.5854], ["Si", 0.1669, 0.6668, 0.5441], ["Si", 0.3336, 0.0004, 0.5439], ["Si", 0.1663, 0.1663, 0.5439], ["Si", 0.3332, 0.4998, 0.5438], ["Si", 0.4999, 0.8324, 0.5435], ["Si", 0.4997, 0.333, 0.5434], ["Si", 0.6671, 0.6666, 0.5431], ["Si", 0.8341, 0.0006, 0.5438], ["Si", 0.6664, 0.166, 0.5433], ["Si", 0.833, 0.4993, 0.5438], ["Si", 0.0007, 0.8342, 0.5441], ["Si", 0.9999, 0.3334, 0.5439], ["C", 0.1667, 0.5, 0.5299], ["C", 0.3333, 0.8333, 0.5299], ["C", 0.1667, 1.0, 0.5299], ["C", 0.3333, 0.3333, 0.5299], ["C", 0.5, 0.6667, 0.5299], ["C", 0.5, 0.1667, 0.5299], ["C", 0.6667, 0.5, 0.5299], ["C", 0.8333, 0.8333, 0.5299], ["C", 0.6667, 1.0, 0.5299], ["C", 0.8333, 0.3333, 0.5299], ["C", 0.0, 0.6667, 0.5299], ["C", 0.0, 0.1667, 0.5299], ["Si", 0.1667, 0.5, 0.4885], ["Si", 0.3333, 0.8333, 0.4885], ["Si", 0.1667, 1.0, 0.4885], ["Si", 0.3333, 0.3333, 0.4885], ["Si", 0.5, 0.6667, 0.4885], ["Si", 0.5, 0.1667, 0.4885], ["Si", 0.6667, 0.5, 0.4885], ["Si", 0.8333, 0.8333, 0.4885], ["Si", 0.6667, 1.0, 0.4885], ["Si", 0.8333, 0.3333, 0.4885], ["Si", 0.0, 0.6667, 0.4885], ["Si", 0.0, 0.1667, 0.4885], ["C", 0.1667, 0.6667, 0.4748], ["C", 0.3333, 0.0, 0.4748], ["C", 0.1667, 0.1667, 0.4748], ["C", 0.3333, 0.5, 0.4748], ["C", 0.5, 0.8333, 0.4748], ["C", 0.5, 0.3333, 0.4748], ["C", 0.6667, 0.6667, 0.4748], ["C", 0.8333, 0.0, 0.4748], ["C", 0.6667, 0.1667, 0.4748], ["C", 0.8333, 0.5, 0.4748], ["C", 0.0, 0.8333, 0.4748], ["C", 0.0, 0.3333, 0.4748], ["Si", 0.1667, 0.6667, 0.4335], ["Si", 0.3333, 0.0, 0.4335], ["Si", 0.1667, 0.1667, 0.4335], ["Si", 0.3333, 0.5, 0.4335], ["Si", 0.5, 0.8333, 0.4335], ["Si", 0.5, 0.3333, 0.4335], ["Si", 0.6667, 0.6667, 0.4335], ["Si", 0.8333, 0.0, 0.4335], ["Si", 0.6667, 0.1667, 0.4335], ["Si", 0.8333, 0.5, 0.4335], ["Si", 0.0, 0.8333, 0.4335], ["Si", 0.0, 0.3333, 0.4335], ["C", 1.0, 0.5, 0.4199], ["C", 0.1667, 0.8333, 0.4199], ["C", 0.0, 0.0, 0.4199], ["C", 0.1667, 0.3333, 0.4199], ["C", 0.3333, 0.6667, 0.4199], ["C", 0.3333, 0.1667, 0.4199], ["C", 0.5, 0.5, 0.4199], ["C", 0.6667, 0.8333, 0.4199], ["C", 0.5, 1.0, 0.4199], ["C", 0.6667, 0.3333, 0.4199], ["C", 0.8333, 0.6667, 0.4199], ["C", 0.8333, 0.1667, 0.4199], ["Si", 1.0, 0.5, 0.3785], ["Si", 0.1667, 0.8333, 0.3785], ["Si", 0.0, 0.0, 0.3785], ["Si", 0.1667, 0.3333, 0.3785], ["Si", 0.3333, 0.6667, 0.3785], ["Si", 0.3333, 0.1667, 0.3785], ["Si", 0.5, 0.5, 0.3785], ["Si", 0.6667, 0.8333, 0.3785], ["Si", 0.5, 1.0, 0.3785], ["Si", 0.6667, 0.3333, 0.3785], ["Si", 0.8333, 0.6667, 0.3785], ["Si", 0.8333, 0.1667, 0.3785], ["C", 0.1667, 0.6667, 0.3648], ["C", 0.3333, 0.0, 0.3648], ["C", 0.1667, 0.1667, 0.3648], ["C", 0.3333, 0.5, 0.3648], ["C", 0.5, 0.8333, 0.3648], ["C", 0.5, 0.3333, 0.3648], ["C", 0.6667, 0.6667, 0.3648], ["C", 0.8333, 0.0, 0.3648], ["C", 0.6667, 0.1667, 0.3648], ["C", 0.8333, 0.5, 0.3648], ["C", 0.0, 0.8333, 0.3648], ["C", 0.0, 0.3333, 0.3648], ["H", 0.1667, 0.6667, 0.3414], ["H", 0.3333, 0.0, 0.3414], ["H", 0.1667, 0.1667, 0.3414], ["H", 0.3333, 0.5, 0.3414], ["H", 0.5, 0.8333, 0.3414], ["H", 0.5, 0.3333, 0.3414], ["H", 0.6667, 0.6667, 0.3414], ["H", 0.8333, 0.0, 0.3414], ["H", 0.6667, 0.1667, 0.3414], ["H", 0.8333, 0.5, 0.3414], ["H", 0.0, 0.8333, 0.3414], ["H", 0.0, 0.3333, 0.3414], ["Si", 0.9986, 0.5031, 0.9997], ["Si", 0.1663, 0.8361, 0.9994], ["Si", 0.0057, 0.0048, 0.0007], ["Si", 0.1579, 0.3333, 0.9999], ["Si", 0.3309, 0.6679, 0.9975], ["Si", 0.3344, 0.1774, 0.0], ["Si", 0.4947, 0.5005, 0.9997], ["Si", 0.6685, 0.833, 0.9998], ["Si", 0.4969, 0.0057, 0.9986], ["Si", 0.6677, 0.3341, 0.9994], ["Si", 0.8318, 0.6694, 0.999], ["Si", 0.8274, 0.1596, 0.0001], ["C", 0.1672, 0.669, 0.0129], ["C", 0.3313, 0.005, 0.0129], ["C", 0.1672, 0.1721, 0.0144], ["C", 0.3287, 0.5016, 0.0129], ["C", 0.4991, 0.8358, 0.0116], ["C", 0.5027, 0.3379, 0.0137], ["C", 0.6643, 0.6659, 0.0135], ["C", 0.8345, 0.9982, 0.014], ["C", 0.6641, 0.1666, 0.0135], ["C", 0.8327, 0.503, 0.0131], ["C", 0.9994, 0.8337, 0.0134], ["C", 0.9925, 0.3328, 0.0136], ["Si", 0.1671, 0.667, 0.0545], ["Si", 0.3331, 0.001, 0.0545], ["Si", 0.1669, 0.1677, 0.0552], ["Si", 0.3325, 0.5006, 0.0545], ["Si", 0.4996, 0.8336, 0.054], ["Si", 0.5007, 0.3342, 0.0549], ["Si", 0.6664, 0.6664, 0.0548], ["Si", 0.8335, 0.9996, 0.055], ["Si", 0.666, 0.1666, 0.0547], ["Si", 0.8331, 0.5006, 0.0546], ["Si", 0.9998, 0.833, 0.0548], ["Si", 0.9985, 0.3332, 0.0548], ["C", 0.1667, 0.5, 0.0686], ["C", 0.3333, 0.8333, 0.0686], ["C", 0.1667, 1.0, 0.0686], ["C", 0.3333, 0.3333, 0.0686], ["C", 0.5, 0.6667, 0.0686], ["C", 0.5, 0.1667, 0.0686], ["C", 0.6667, 0.5, 0.0686], ["C", 0.8333, 0.8333, 0.0686], ["C", 0.6667, 1.0, 0.0686], ["C", 0.8333, 0.3333, 0.0686], ["C", 0.0, 0.6667, 0.0686], ["C", 0.0, 0.1667, 0.0686], ["Si", 0.1667, 0.5, 0.11], ["Si", 0.3333, 0.8333, 0.11], ["Si", 0.1667, 1.0, 0.11], ["Si", 0.3333, 0.3333, 0.11], ["Si", 0.5, 0.6667, 0.11], ["Si", 0.5, 0.1667, 0.11], ["Si", 0.6667, 0.5, 0.11], ["Si", 0.8333, 0.8333, 0.11], ["Si", 0.6667, 1.0, 0.11], ["Si", 0.8333, 0.3333, 0.11], ["Si", 0.0, 0.6667, 0.11], ["Si", 0.0, 0.1667, 0.11], ["C", 0.1667, 0.6667, 0.1238], ["C", 0.3333, 0.0, 0.1238], ["C", 0.1667, 0.1667, 0.1238], ["C", 0.3333, 0.5, 0.1238], ["C", 0.5, 0.8333, 0.1238], ["C", 0.5, 0.3333, 0.1238], ["C", 0.6667, 0.6667, 0.1238], ["C", 0.8333, 0.0, 0.1238], ["C", 0.6667, 0.1667, 0.1238], ["C", 0.8333, 0.5, 0.1238], ["C", 0.0, 0.8333, 0.1238], ["C", 0.0, 0.3333, 0.1238], ["Si", 0.1667, 0.6667, 0.165], ["Si", 0.3333, 0.0, 0.165], ["Si", 0.1667, 0.1667, 0.165], ["Si", 0.3333, 0.5, 0.165], ["Si", 0.5, 0.8333, 0.165], ["Si", 0.5, 0.3333, 0.165], ["Si", 0.6667, 0.6667, 0.165], ["Si", 0.8333, 0.0, 0.165], ["Si", 0.6667, 0.1667, 0.165], ["Si", 0.8333, 0.5, 0.165], ["Si", 0.0, 0.8333, 0.165], ["Si", 0.0, 0.3333, 0.165], ["C", 1.0, 0.5, 0.1786], ["C", 0.1667, 0.8333, 0.1786], ["C", 0.0, 0.0, 0.1786], ["C", 0.1667, 0.3333, 0.1786], ["C", 0.3333, 0.6667, 0.1786], ["C", 0.3333, 0.1667, 0.1786], ["C", 0.5, 0.5, 0.1786], ["C", 0.6667, 0.8333, 0.1786], ["C", 0.5, 1.0, 0.1786], ["C", 0.6667, 0.3333, 0.1786], ["C", 0.8333, 0.6667, 0.1786], ["C", 0.8333, 0.1667, 0.1786], ["Si", 1.0, 0.5, 0.22], ["Si", 0.1667, 0.8333, 0.22], ["Si", 0.0, 0.0, 0.22], ["Si", 0.1667, 0.3333, 0.22], ["Si", 0.3333, 0.6667, 0.22], ["Si", 0.3333, 0.1667, 0.22], ["Si", 0.5, 0.5, 0.22], ["Si", 0.6667, 0.8333, 0.22], ["Si", 0.5, 1.0, 0.22], ["Si", 0.6667, 0.3333, 0.22], ["Si", 0.8333, 0.6667, 0.22], ["Si", 0.8333, 0.1667, 0.22], ["C", 0.1667, 0.6667, 0.2337], ["C", 0.3333, 0.0, 0.2337], ["C", 0.1667, 0.1667, 0.2337], ["C", 0.3333, 0.5, 0.2337], ["C", 0.5, 0.8333, 0.2337], ["C", 0.5, 0.3333, 0.2337], ["C", 0.6667, 0.6667, 0.2337], ["C", 0.8333, 0.0, 0.2337], ["C", 0.6667, 0.1667, 0.2337], ["C", 0.8333, 0.5, 0.2337], ["C", 0.0, 0.8333, 0.2337], ["C", 0.0, 0.3333, 0.2337], ["H", 0.1667, 0.6667, 0.2571], ["H", 0.3333, 0.0, 0.2571], ["H", 0.1667, 0.1667, 0.2571], ["H", 0.3333, 0.5, 0.2571], ["H", 0.5, 0.8333, 0.2571], ["H", 0.5, 0.3333, 0.2571], ["H", 0.6667, 0.6667, 0.2571], ["H", 0.8333, 0.0, 0.2571], ["H", 0.6667, 0.1667, 0.2571], ["H", 0.8333, 0.5, 0.2571], ["H", 0.0, 0.8333, 0.2571], ["H", 0.0, 0.3333, 0.2571], ["O", 0.2295, 0.5929, 0.7915], ["O", 0.3467, 0.8533, 0.9071], ["Dy", 0.1854, 0.9401, 0.7976], ["Dy", 0.524, 0.6, 0.7381], ["O", 0.4977, 0.5868, 0.8058], ["Dy", 0.0693, 0.3942, 0.8646], ["O", 0.3398, 0.2015, 0.9646], ["O", 0.186, 0.1533, 0.7963], ["O", 0.9586, 0.0438, 0.8479], ["O", 0.5035, 0.6326, 0.6927], ["O", 0.156, 0.1585, 0.6928], ["La", 0.0968, 0.4514, 0.7361], ["O", 0.7002, 0.9188, 0.9043], ["O", 0.823, 0.1714, 0.6345], ["La", 0.1702, 0.6719, 0.6705], ["O", 0.0007, 0.5119, 0.9636], ["O", 0.5075, 0.9836, 0.6335], ["O", 0.6496, 0.3068, 0.6338], ["O", 0.68, 0.8266, 0.6331], ["O", 0.6035, 0.118, 0.7473], ["La", 0.964, 0.72, 0.7346], ["Dy", 0.6564, 0.4941, 0.9371], ["O", 0.7384, 0.3742, 0.8115], ["Dy", 0.2476, 0.0269, 0.6702], ["Dy", 0.3847, 0.9387, 0.8625], ["O", 0.8157, 0.3101, 0.6901], ["O", 0.7254, 0.6125, 0.8494], ["O", 0.5002, 0.795, 0.8494], ["Dy", 0.7408, 0.0126, 0.8621], ["O", 0.5818, 0.4395, 0.7557], ["Dy", 0.5225, 0.8614, 0.9375], ["O", 0.4085, 0.1467, 0.8781], ["O", 0.3374, 0.6657, 0.6355], ["O", 0.8118, 0.1354, 0.9649], ["O", 0.8346, 0.6665, 0.6339], ["Dy", 0.6162, 0.135, 0.6684], ["Dy", 0.9547, 0.1072, 0.8021], ["O", 0.9979, 0.5062, 0.6355], ["O", 0.4005, 0.9101, 0.688], ["O", 0.8511, 0.2418, 0.8783], ["La", 0.847, 0.827, 0.669], ["O", 0.0143, 0.5572, 0.8503], ["Dy", 0.9676, 0.7281, 0.8609], ["Dy", 0.372, 0.9059, 0.7357], ["O", 0.0004, 0.0055, 0.6367], ["O", 0.0288, 0.3267, 0.8132], ["Dy", 0.2081, 0.15, 0.8624], ["La", 0.8754, 0.3099, 0.933], ["Dy", 0.1425, 0.6738, 0.9307], ["La", 0.8775, 0.8848, 0.9315], ["La", 0.6771, 0.3319, 0.8647], ["O", 0.0529, 0.8257, 0.6884], ["Dy", 0.523, 0.8074, 0.6642], ["Dy", 0.5097, 0.5924, 0.8603], ["Dy", 0.6198, 0.1431, 0.7966], ["O", 0.1787, 0.1786, 0.9067], ["La", 0.359, 0.3946, 0.6688], ["O", 0.1383, 0.3302, 0.9649], ["Dy", 0.4591, 0.7754, 0.8], ["O", 0.6751, 0.8283, 0.9638], ["O", 0.2923, 0.4061, 0.7499], ["O", 0.4887, 0.0109, 0.9626], ["O", 0.1686, 0.8369, 0.9635], ["O", 0.5125, 0.5045, 0.6332], ["O", 0.1611, 0.328, 0.6348], ["O", 0.8247, 0.6738, 0.9627], ["O", 0.3325, 0.1777, 0.6347], ["O", 0.1779, 0.925, 0.8461], ["Dy", 0.9933, 0.5156, 0.8021], ["O", 0.759, 0.7667, 0.7493], ["O", 0.9832, 0.1503, 0.7521], ["O", 0.1819, 0.8462, 0.6354], ["O", 0.2827, 0.3886, 0.8499], ["O", 0.7157, 0.0018, 0.7971], ["O", 0.5994, 0.097, 0.8448], ["O", 0.0242, 0.0103, 0.9653], ["O", 0.3298, 0.6736, 0.9606], ["O", 0.7787, 0.5645, 0.7008], ["O", 0.7831, 0.4464, 0.9058], ["O", 0.8997, 0.4798, 0.755], ["Dy", 0.9845, 0.2267, 0.6676], ["Dy", 0.6739, 0.3445, 0.7268], ["O", 0.9844, 0.7268, 0.7981], ["O", 0.1424, 0.4363, 0.6891], ["O", 0.1411, 0.4762, 0.9084], ["Dy", 0.8055, 0.4792, 0.6596], ["Dy", 0.2722, 0.4095, 0.8001], ["Dy", 0.2887, 0.3963, 0.9309], ["O", 0.3933, 0.9474, 0.7963], ["O", 0.736, 0.9882, 0.6873], ["O", 0.2005, 0.9655, 0.7484], ["O", 0.6769, 0.3361, 0.9635], ["Dy", 0.1897, 0.1684, 0.7404], ["O", 0.0324, 0.7949, 0.9051], ["O", 0.5031, 0.5086, 0.9034], ["O", 0.1739, 0.689, 0.7246], ["La", 0.2846, 0.0396, 0.9306], ["La", 0.714, 0.5799, 0.7954], ["La", 0.7386, 0.9827, 0.7389], ["O", 0.4922, 0.7924, 0.751], ["O", 0.4871, 0.2186, 0.6931], ["O", 0.4839, 0.4961, 0.9639]]}, "structure_after_r2scan": {"lattice_angstrom": [[9.228, 5.328, 0.0], [-9.228, 5.328, 0.0], [0.0, 0.0, 45.788]], "sites_fractional": [["Si", 0.9997, 0.499, 0.5993], ["Si", 0.1702, 0.8363, 0.5999], ["Si", 0.001, 0.003, 0.5997], ["Si", 0.1661, 0.3314, 0.5986], ["Si", 0.3344, 0.6639, 0.5992], ["Si", 0.3337, 0.1681, 0.5992], ["Si", 0.5043, 0.5006, 0.598], ["Si", 0.6707, 0.8318, 0.5975], ["Si", 0.5004, 0.9946, 0.5983], ["Si", 0.6602, 0.324, 0.598], ["Si", 0.834, 0.6662, 0.598], ["Si", 0.8302, 0.1656, 0.5986], ["C", 0.1674, 0.6667, 0.5862], ["C", 0.3353, 0.0009, 0.5855], ["C", 0.1668, 0.166, 0.5851], ["C", 0.3339, 0.4983, 0.5853], ["C", 0.5007, 0.829, 0.5848], ["C", 0.4995, 0.3319, 0.5846], ["C", 0.6693, 0.6661, 0.5839], ["C", 0.835, 0.0013, 0.585], ["C", 0.6647, 0.1624, 0.5842], ["C", 0.8312, 0.4962, 0.5858], ["C", 0.0019, 0.8348, 0.586], ["C", 0.9995, 0.333, 0.5854], ["Si", 0.1668, 0.6667, 0.5441], ["Si", 0.3336, 0.0003, 0.544], ["Si", 0.1665, 0.1663, 0.5438], ["Si", 0.3333, 0.4997, 0.5438], ["Si", 0.4999, 0.8323, 0.5436], ["Si", 0.4996, 0.3327, 0.5435], ["Si", 0.6671, 0.6665, 0.5432], ["Si", 0.8339, 0.0005, 0.5437], ["Si", 0.6661, 0.1657, 0.5433], ["Si", 0.8327, 0.499, 0.5439], ["Si", 0.0006, 0.8341, 0.5441], ["Si", 0.9999, 0.3333, 0.5438], ["C", 0.1667, 0.5, 0.5299], ["C", 0.3333, 0.8333, 0.5299], ["C", 0.1667, 1.0, 0.5299], ["C", 0.3333, 0.3333, 0.5299], ["C", 0.5, 0.6667, 0.5299], ["C", 0.5, 0.1667, 0.5299], ["C", 0.6667, 0.5, 0.5299], ["C", 0.8333, 0.8333, 0.5299], ["C", 0.6667, 1.0, 0.5299], ["C", 0.8333, 0.3333, 0.5299], ["C", 0.0, 0.6667, 0.5299], ["C", 0.0, 0.1667, 0.5299], ["Si", 0.1667, 0.5, 0.4885], ["Si", 0.3333, 0.8333, 0.4885], ["Si", 0.1667, 1.0, 0.4885], ["Si", 0.3333, 0.3333, 0.4885], ["Si", 0.5, 0.6667, 0.4885], ["Si", 0.5, 0.1667, 0.4885], ["Si", 0.6667, 0.5, 0.4885], ["Si", 0.8333, 0.8333, 0.4885], ["Si", 0.6667, 1.0, 0.4885], ["Si", 0.8333, 0.3333, 0.4885], ["Si", 0.0, 0.6667, 0.4885], ["Si", 0.0, 0.1667, 0.4885], ["C", 0.1667, 0.6667, 0.4748], ["C", 0.3333, 0.0, 0.4748], ["C", 0.1667, 0.1667, 0.4748], ["C", 0.3333, 0.5, 0.4748], ["C", 0.5, 0.8333, 0.4748], ["C", 0.5, 0.3333, 0.4748], ["C", 0.6667, 0.6667, 0.4748], ["C", 0.8333, 0.0, 0.4748], ["C", 0.6667, 0.1667, 0.4748], ["C", 0.8333, 0.5, 0.4748], ["C", 0.0, 0.8333, 0.4748], ["C", 0.0, 0.3333, 0.4748], ["Si", 0.1667, 0.6667, 0.4335], ["Si", 0.3333, 0.0, 0.4335], ["Si", 0.1667, 0.1667, 0.4335], ["Si", 0.3333, 0.5, 0.4335], ["Si", 0.5, 0.8333, 0.4335], ["Si", 0.5, 0.3333, 0.4335], ["Si", 0.6667, 0.6667, 0.4335], ["Si", 0.8333, 0.0, 0.4335], ["Si", 0.6667, 0.1667, 0.4335], ["Si", 0.8333, 0.5, 0.4335], ["Si", 0.0, 0.8333, 0.4335], ["Si", 0.0, 0.3333, 0.4335], ["C", 1.0, 0.5, 0.4199], ["C", 0.1667, 0.8333, 0.4199], ["C", 0.0, 0.0, 0.4199], ["C", 0.1667, 0.3333, 0.4199], ["C", 0.3333, 0.6667, 0.4199], ["C", 0.3333, 0.1667, 0.4199], ["C", 0.5, 0.5, 0.4199], ["C", 0.6667, 0.8333, 0.4199], ["C", 0.5, 1.0, 0.4199], ["C", 0.6667, 0.3333, 0.4199], ["C", 0.8333, 0.6667, 0.4199], ["C", 0.8333, 0.1667, 0.4199], ["Si", 1.0, 0.5, 0.3785], ["Si", 0.1667, 0.8333, 0.3785], ["Si", 0.0, 0.0, 0.3785], ["Si", 0.1667, 0.3333, 0.3785], ["Si", 0.3333, 0.6667, 0.3785], ["Si", 0.3333, 0.1667, 0.3785], ["Si", 0.5, 0.5, 0.3785], ["Si", 0.6667, 0.8333, 0.3785], ["Si", 0.5, 1.0, 0.3785], ["Si", 0.6667, 0.3333, 0.3785], ["Si", 0.8333, 0.6667, 0.3785], ["Si", 0.8333, 0.1667, 0.3785], ["C", 0.1667, 0.6667, 0.3648], ["C", 0.3333, 0.0, 0.3648], ["C", 0.1667, 0.1667, 0.3648], ["C", 0.3333, 0.5, 0.3648], ["C", 0.5, 0.8333, 0.3648], ["C", 0.5, 0.3333, 0.3648], ["C", 0.6667, 0.6667, 0.3648], ["C", 0.8333, 0.0, 0.3648], ["C", 0.6667, 0.1667, 0.3648], ["C", 0.8333, 0.5, 0.3648], ["C", 0.0, 0.8333, 0.3648], ["C", 0.0, 0.3333, 0.3648], ["H", 0.1667, 0.6667, 0.3414], ["H", 0.3333, 0.0, 0.3414], ["H", 0.1667, 0.1667, 0.3414], ["H", 0.3333, 0.5, 0.3414], ["H", 0.5, 0.8333, 0.3414], ["H", 0.5, 0.3333, 0.3414], ["H", 0.6667, 0.6667, 0.3414], ["H", 0.8333, 0.0, 0.3414], ["H", 0.6667, 0.1667, 0.3414], ["H", 0.8333, 0.5, 0.3414], ["H", 0.0, 0.8333, 0.3414], ["H", 0.0, 0.3333, 0.3414], ["Si", 0.9993, 0.5027, 0.0], ["Si", 0.1662, 0.8347, 0.9995], ["Si", 0.0052, 0.004, 0.001], ["Si", 0.1582, 0.3328, 0.9999], ["Si", 0.3326, 0.6678, 0.998], ["Si", 0.3341, 0.1764, 0.9998], ["Si", 0.4963, 0.4998, 0.9998], ["Si", 0.6703, 0.8324, 0.0003], ["Si", 0.4975, 0.005, 0.9988], ["Si", 0.668, 0.3325, 0.9998], ["Si", 0.8321, 0.668, 0.9997], ["Si", 0.8268, 0.1584, 0.0005], ["C", 0.168, 0.6686, 0.013], ["C", 0.3313, 0.0043, 0.0127], ["C", 0.1675, 0.1716, 0.0143], ["C", 0.3297, 0.5008, 0.0127], ["C", 0.5006, 0.8358, 0.0118], ["C", 0.5025, 0.3364, 0.0136], ["C", 0.6647, 0.6649, 0.0137], ["C", 0.835, 0.9982, 0.0143], ["C", 0.6641, 0.1655, 0.0138], ["C", 0.8331, 0.502, 0.0133], ["C", 0.9998, 0.8332, 0.0134], ["C", 0.9929, 0.3321, 0.0135], ["Si", 0.1671, 0.6669, 0.0546], ["Si", 0.333, 0.001, 0.0545], ["Si", 0.167, 0.1677, 0.0551], ["Si", 0.3326, 0.5003, 0.0544], ["Si", 0.4999, 0.8337, 0.0542], ["Si", 0.5006, 0.3338, 0.0548], ["Si", 0.6663, 0.666, 0.0549], ["Si", 0.8337, 0.9996, 0.0552], ["Si", 0.6659, 0.1663, 0.0549], ["Si", 0.8332, 0.5003, 0.0547], ["Si", 0.9998, 0.8329, 0.0548], ["Si", 0.9984, 0.3329, 0.0548], ["C", 0.1667, 0.5, 0.0686], ["C", 0.3333, 0.8333, 0.0686], ["C", 0.1667, 1.0, 0.0686], ["C", 0.3333, 0.3333, 0.0686], ["C", 0.5, 0.6667, 0.0686], ["C", 0.5, 0.1667, 0.0686], ["C", 0.6667, 0.5, 0.0686], ["C", 0.8333, 0.8333, 0.0686], ["C", 0.6667, 1.0, 0.0686], ["C", 0.8333, 0.3333, 0.0686], ["C", 0.0, 0.6667, 0.0686], ["C", 0.0, 0.1667, 0.0686], ["Si", 0.1667, 0.5, 0.11], ["Si", 0.3333, 0.8333, 0.11], ["Si", 0.1667, 1.0, 0.11], ["Si", 0.3333, 0.3333, 0.11], ["Si", 0.5, 0.6667, 0.11], ["Si", 0.5, 0.1667, 0.11], ["Si", 0.6667, 0.5, 0.11], ["Si", 0.8333, 0.8333, 0.11], ["Si", 0.6667, 1.0, 0.11], ["Si", 0.8333, 0.3333, 0.11], ["Si", 0.0, 0.6667, 0.11], ["Si", 0.0, 0.1667, 0.11], ["C", 0.1667, 0.6667, 0.1238], ["C", 0.3333, 0.0, 0.1238], ["C", 0.1667, 0.1667, 0.1238], ["C", 0.3333, 0.5, 0.1238], ["C", 0.5, 0.8333, 0.1238], ["C", 0.5, 0.3333, 0.1238], ["C", 0.6667, 0.6667, 0.1238], ["C", 0.8333, 0.0, 0.1238], ["C", 0.6667, 0.1667, 0.1238], ["C", 0.8333, 0.5, 0.1238], ["C", 0.0, 0.8333, 0.1238], ["C", 0.0, 0.3333, 0.1238], ["Si", 0.1667, 0.6667, 0.165], ["Si", 0.3333, 0.0, 0.165], ["Si", 0.1667, 0.1667, 0.165], ["Si", 0.3333, 0.5, 0.165], ["Si", 0.5, 0.8333, 0.165], ["Si", 0.5, 0.3333, 0.165], ["Si", 0.6667, 0.6667, 0.165], ["Si", 0.8333, 0.0, 0.165], ["Si", 0.6667, 0.1667, 0.165], ["Si", 0.8333, 0.5, 0.165], ["Si", 0.0, 0.8333, 0.165], ["Si", 0.0, 0.3333, 0.165], ["C", 1.0, 0.5, 0.1786], ["C", 0.1667, 0.8333, 0.1786], ["C", 0.0, 0.0, 0.1786], ["C", 0.1667, 0.3333, 0.1786], ["C", 0.3333, 0.6667, 0.1786], ["C", 0.3333, 0.1667, 0.1786], ["C", 0.5, 0.5, 0.1786], ["C", 0.6667, 0.8333, 0.1786], ["C", 0.5, 1.0, 0.1786], ["C", 0.6667, 0.3333, 0.1786], ["C", 0.8333, 0.6667, 0.1786], ["C", 0.8333, 0.1667, 0.1786], ["Si", 1.0, 0.5, 0.22], ["Si", 0.1667, 0.8333, 0.22], ["Si", 0.0, 0.0, 0.22], ["Si", 0.1667, 0.3333, 0.22], ["Si", 0.3333, 0.6667, 0.22], ["Si", 0.3333, 0.1667, 0.22], ["Si", 0.5, 0.5, 0.22], ["Si", 0.6667, 0.8333, 0.22], ["Si", 0.5, 1.0, 0.22], ["Si", 0.6667, 0.3333, 0.22], ["Si", 0.8333, 0.6667, 0.22], ["Si", 0.8333, 0.1667, 0.22], ["C", 0.1667, 0.6667, 0.2337], ["C", 0.3333, 0.0, 0.2337], ["C", 0.1667, 0.1667, 0.2337], ["C", 0.3333, 0.5, 0.2337], ["C", 0.5, 0.8333, 0.2337], ["C", 0.5, 0.3333, 0.2337], ["C", 0.6667, 0.6667, 0.2337], ["C", 0.8333, 0.0, 0.2337], ["C", 0.6667, 0.1667, 0.2337], ["C", 0.8333, 0.5, 0.2337], ["C", 0.0, 0.8333, 0.2337], ["C", 0.0, 0.3333, 0.2337], ["H", 0.1667, 0.6667, 0.2571], ["H", 0.3333, 0.0, 0.2571], ["H", 0.1667, 0.1667, 0.2571], ["H", 0.3333, 0.5, 0.2571], ["H", 0.5, 0.8333, 0.2571], ["H", 0.5, 0.3333, 0.2571], ["H", 0.6667, 0.6667, 0.2571], ["H", 0.8333, 0.0, 0.2571], ["H", 0.6667, 0.1667, 0.2571], ["H", 0.8333, 0.5, 0.2571], ["H", 0.0, 0.8333, 0.2571], ["H", 0.0, 0.3333, 0.2571], ["O", 0.2384, 0.5869, 0.7934], ["O", 0.3557, 0.8511, 0.9071], ["Dy", 0.1929, 0.932, 0.7983], ["Dy", 0.5339, 0.5922, 0.738], ["O", 0.5051, 0.578, 0.8066], ["Dy", 0.0784, 0.3878, 0.8656], ["O", 0.3383, 0.2004, 0.9638], ["O", 0.1954, 0.1455, 0.7972], ["O", 0.9662, 0.0339, 0.848], ["O", 0.5088, 0.6256, 0.693], ["O", 0.1673, 0.1544, 0.693], ["La", 0.1039, 0.4427, 0.7354], ["O", 0.7034, 0.9067, 0.9043], ["O", 0.822, 0.1697, 0.6344], ["La", 0.1688, 0.6678, 0.6698], ["O", 0.0039, 0.512, 0.9638], ["O", 0.5044, 0.9809, 0.6338], ["O", 0.649, 0.303, 0.6341], ["O", 0.6821, 0.8273, 0.6331], ["O", 0.61, 0.1064, 0.7482], ["La", 0.9688, 0.7114, 0.7349], ["Dy", 0.6633, 0.4894, 0.9377], ["O", 0.746, 0.3665, 0.8121], ["Dy", 0.2625, 0.0252, 0.6704], ["Dy", 0.394, 0.9325, 0.862], ["O", 0.8257, 0.3087, 0.6898], ["O", 0.7303, 0.6008, 0.8498], ["O", 0.5092, 0.7876, 0.8496], ["Dy", 0.7508, 0.005, 0.8628], ["O", 0.5898, 0.4298, 0.7564], ["Dy", 0.5295, 0.8605, 0.9385], ["O", 0.419, 0.1418, 0.8772], ["O", 0.3374, 0.663, 0.6358], ["O", 0.8083, 0.1318, 0.9651], ["O", 0.8357, 0.665, 0.6342], ["Dy", 0.6276, 0.1303, 0.6677], ["Dy", 0.9635, 0.0978, 0.8024], ["O", 0.9954, 0.5024, 0.6359], ["O", 0.4025, 0.901, 0.6882], ["O", 0.8633, 0.2322, 0.8797], ["La", 0.8589, 0.8342, 0.6679], ["O", 0.0198, 0.5477, 0.8508], ["Dy", 0.9746, 0.7197, 0.8618], ["Dy", 0.3776, 0.8953, 0.7353], ["O", 0.9989, 0.0106, 0.6362], ["O", 0.0352, 0.3168, 0.813], ["Dy", 0.2169, 0.1428, 0.8627], ["La", 0.8907, 0.3084, 0.934], ["Dy", 0.1517, 0.6691, 0.9314], ["La", 0.8825, 0.8775, 0.9322], ["La", 0.6874, 0.3268, 0.8656], ["O", 0.0591, 0.8248, 0.6895], ["Dy", 0.5238, 0.798, 0.6643], ["Dy", 0.5167, 0.5845, 0.861], ["Dy", 0.6278, 0.1342, 0.7975], ["O", 0.1842, 0.1682, 0.9067], ["La", 0.3576, 0.3906, 0.6678], ["O", 0.1385, 0.3308, 0.9647], ["Dy", 0.4675, 0.7669, 0.8007], ["O", 0.6802, 0.8274, 0.9644], ["O", 0.2999, 0.3989, 0.7503], ["O", 0.4888, 0.0085, 0.9626], ["O", 0.1699, 0.8338, 0.9634], ["O", 0.5149, 0.5053, 0.6334], ["O", 0.1609, 0.3275, 0.6345], ["O", 0.826, 0.6697, 0.9632], ["O", 0.3322, 0.1761, 0.6351], ["O", 0.1836, 0.9153, 0.8468], ["Dy", 0.0013, 0.5066, 0.8026], ["O", 0.7651, 0.7595, 0.7503], ["O", 0.9921, 0.1376, 0.7523], ["O", 0.1803, 0.8452, 0.6358], ["O", 0.2902, 0.3808, 0.85], ["O", 0.7242, 0.9953, 0.7971], ["O", 0.6128, 0.0914, 0.8458], ["O", 0.0234, 0.01, 0.9655], ["O", 0.3343, 0.6761, 0.9611], ["O", 0.7813, 0.5542, 0.7024], ["O", 0.7931, 0.4409, 0.9064], ["O", 0.9071, 0.4681, 0.7555], ["Dy", 0.9861, 0.2248, 0.6665], ["Dy", 0.6822, 0.3344, 0.727], ["O", 0.9919, 0.7183, 0.798], ["O", 0.1486, 0.4326, 0.6886], ["O", 0.1506, 0.4698, 0.9089], ["Dy", 0.8016, 0.4758, 0.6595], ["Dy", 0.2793, 0.402, 0.8005], ["Dy", 0.2953, 0.3808, 0.9323], ["O", 0.4013, 0.9409, 0.8001], ["O", 0.7394, 0.9839, 0.6876], ["O", 0.213, 0.9599, 0.7494], ["O", 0.6781, 0.3322, 0.9639], ["Dy", 0.1999, 0.1617, 0.7404], ["O", 0.0379, 0.7874, 0.9055], ["O", 0.5084, 0.4951, 0.9033], ["O", 0.1783, 0.6807, 0.725], ["La", 0.2919, 0.0325, 0.931], ["La", 0.7209, 0.5695, 0.7961], ["La", 0.7443, 0.9742, 0.7397], ["O", 0.4976, 0.7815, 0.7515], ["O", 0.4979, 0.2097, 0.6937], ["O", 0.4891, 0.4947, 0.9639]]}, "definitions": "The barrier for holes is the channel's valence edge less the insulator's, and that for electrons is the insulator's conduction edge less the channel's. By our own rule, the glass's valence edge passes over one filled level for every 20 anions, which in oxides usually puts it 0.2 to 0.7 eV under the highest, and with nitrogen can put it further. Its conduction edge passes over up to as many empty levels that are spread over fewer than ten atoms.", "notes_on_the_results": {"caveats": ["Half or more of this design's stacks partly crystallised, so its mean barriers aren't those of a wholly amorphous insulator."]}, "run_times": ["r²SCAN and HSE06 on the channel's crystal in our DFT code (8 atoms): 8 s on 16 vCPUs (Intel Xeon).", "melt, quench and vibrations of the glass with PET-MAD, 6 runs (100 atoms): 828 to 2,396 s each on 4 vCPUs (AMD EPYC, Intel Xeon).", "r²SCAN relaxation of the glass in our DFT code, 6 runs (100 atoms): 415 to 586 s each on 16 vCPUs (AMD EPYC, Intel Xeon).", "levels of the glass in our DFT code, once with HSE06 and twice with dielectric-dependent PBE0, 6 runs (100 atoms): 268 to 704 s each on 16 vCPUs (AMD EPYC, Intel Xeon).", "melt and quench of the insulator on the channel with PET-MAD, 10 runs (270 atoms): 791 to 1,910 s each on 16 vCPUs (AMD EPYC, Intel Xeon).", "r²SCAN relaxation of the stack in our DFT code, 10 runs (366 atoms): 298 to 486 s each on 16 vCPUs (AMD EPYC, Intel Xeon)."]}